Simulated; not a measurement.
{"formula": "Fr2Na2IrO4", "space_group": "C2/m", "property": "relaxed structure and formation energy", "method": {"name": "r²SCAN", "program": "dft", "known_error": "On oxides and halides in our tests, it missed measured formation enthalpies by 0.07 eV per atom and volumes by 1% on average."}, "notes": ["A learned potential took the relaxation's first steps, and DFT finished it. No distortion of lower symmetry was looked for, except any that an order of spins or orbitals brings, so the crystal may be unstable against one.", "The values with spin–orbit coupling rest on a further run, with no atom moved and the spins started along c. All the others leave it out.", "The hull is built from a list of measured and predicted phases of these elements, in the same method. Most of those were relaxed by a learned potential and then loosely by DFT, which in a few left the potential's cell as it was.", "A label such as Fr1 counts that element's sites, in the structure's order.", "The formation energy is relative to bcc Fr (a calculated form, as the solid has never been made), bcc Na, fcc Ir and O₂ molecules.", "Our list of phases has no other structure of this formula, so none was compared.", "Nearly all the compounds of Fr from which the hull is built are copies of like elements' compounds, so a missing competing phase is likelier than usual.", "Francium has no stable isotope, so this crystal is radioactive.", "Its gap is called direct or indirect in the zone of the magnetic cell, which is twice as large as the crystal's primitive cell and folds its bands.", "With spin–orbit coupling a gap in r²SCAN is usually too narrow, so it needn't be nearer the real one than the gap without.", "The magnetic orders were compared without spin–orbit coupling, which is strong on Ir, and can change which is lowest.", "r²SCAN can choose the wrong magnetic order, or give one to a crystal that really has none."], "caution": "Some of these results are doubtful; see the notes after them.", "structure": {"cell": {"a": 12.135, "b": 5.985, "c": 9.748, "beta": 104.57}, "sites": [["Fr", "4i", 0.1634, 0, 0.3623], ["Fr", "4i", 0.1717, 0, 0.7448], ["Na", "4i", 0.2842, 0, 0.0757], ["Na", "4i", 0.476, 0, 0.8443], ["Ir", "2a", 0, 0, 0], ["Ir", "2d", 0, 0.5, 0.5], ["O", "4i", 0.3781, 0, 0.592], ["O", "4i", 0.3961, 0, 0.3142], ["O", "8j", 0.1151, 0.227, 0.0256]], "relaxed_in": "r²SCAN", "before_relaxation": {"source": "a guess, made by putting other elements into another crystal's structure, with its cell estimated from like compounds, by learned potentials and a fit to DFT's volumes", "space_group": "C2/m", "cell": {"a": 12.064, "b": 5.993, "c": 9.662, "beta": 104.01}, "sites": [["Fr", "4i", 0.1644, 0, 0.3583], ["Fr", "4i", 0.1682, 0, 0.7431], ["Na", "4i", 0.2837, 0, 0.0724], ["Na", "4i", 0.474, 0, 0.8431], ["Ir", "2a", 0, 0, 0], ["Ir", "2d", 0, 0.5, 0.5], ["O", "4i", 0.3755, 0, 0.5881], ["O", "4i", 0.3958, 0, 0.3085], ["O", "8j", 0.1176, 0.2298, 0.0348]]}}, "values": {"formation_energy_eV_per_atom": -1.339, "energy_above_hull_meV_per_atom": 6, "band_gap_eV": 0.82, "gap_is_direct": true, "least_direct_gap_eV": 0.82, "density_g_per_cm3": 7.25, "volume_Å3_per_atom": 19.03, "magnetic_order": "antiferromagnetic", "kind_of_order_is_decided_in_this_method": true, "net_moment_μB_per_formula_unit": 0.0, "formation_energy_with_spin_orbit_eV_per_atom": -1.346, "band_gap_with_spin_orbit_eV": 0.67, "dimensions_of_bonding": 3, "is_polar": false, "nearest_neighbours_Å": {"Ir–O": 1.91, "Na–O": 2.38, "Fr–O": 2.98}, "neighbours": {"Fr1": "6 O (2 at 2.98, 2 at 3.09 and 2 at 3.46 Å) and 1 Na at 3.47 Å", "Fr2": "7 O at 3.12 to 3.38 Å and 1 Na at 3.17 Å", "Na1": "5 O (1 at 2.38, 2 at 2.40 and 2 at 2.41 Å) [distorted NaO₅ square pyramid]", "Na2": "6 O (2 at 2.45, 2 at 2.49 and 2 at 2.67 Å)", "Ir1 and Ir2": "4 O at 1.91 to 1.93 Å [IrO₄ square]", "O1": "1 Ir at 1.91 Å, 1 Na at 2.45 Å and 4 Fr (1 at 2.98, 2 at 3.09 and 1 at 3.22 Å)", "O2": "1 Ir at 1.93 Å, 2 Na at 2.38 and 2.45 Å and 3 Fr (1 at 2.98 and 2 at 3.12 Å)", "O3": "1 Ir at 1.92 Å, 4 Na at 2.40 to 2.67 Å and 3 Fr (1 at 3.28, 1 at 3.38 and 1 at 3.46 Å)"}, "shortest_distances_of_other_pairs_Å": {"Na–Na": 2.82, "Na–Ir": 3.33, "Fr–Ir": 3.59, "Fr–Fr": 3.7}, "lowest_mixture_of_other_formulas": [{"formula": "Fr4IrO4", "space_group": "C2/m", "share_of_atoms": 0.5, "formation_energy_eV_per_atom": -1.253, "structure_is_by_analogy": true}, {"formula": "Na4IrO4", "space_group": "I4/m", "share_of_atoms": 0.5, "formation_energy_eV_per_atom": -1.438, "structure_is_from": "the Materials Project"}], "energy_above_that_mixture_meV_per_atom": 6}, "notes_on_the_results": {"notes": ["Through its 5 O, Na1 shares a face with 1 Na, edges with 3 Na and 1 Ir, and corners with 4 Na (Na–O–Na 137 to 148°) and 3 Ir. Through its 6 O, Na2 shares faces with 2 Na, edges with 1 Na and 3 Ir, and corners with 4 Na (Na–O–Na 137 to 148°). Through its 4 O, Ir1 shares edges with 6 Na, and corners with 4 Na. Through its 4 O, Ir2 shares edges with 2 Na, and corners with 2 Na. That count leaves out Fr.", "The relaxed crystal is itself among the listed phases, one built by analogy with a form of Cs₂Na₂IrO₄.", "Its band edges weren't searched for again with spin–orbit coupling, so its gap with that may be too wide.", "Without a U, the gap in r²SCAN of a compound with moments on an open d shell can be several times too narrow."]}, "run_times": {"relaxation_and_ground_state": ["The learned potential PET-MAD, first guess at the structure, which DFT may not use (18 atoms): 13 s on 4 vCPUs (AMD EPYC).", "r²SCAN single point, 2 runs (18 atoms): 33 s (48 k-points, light settings) and 78 s (30 k-points, spin-polarised) on 4 vCPUs (Intel Xeon).", "r²SCAN single point, 16 runs (spin-polarised): from 13 s (18 atoms, 48 k-points, light settings) to 4.2 min (36 atoms, 64 k-points) on 16 vCPUs (Intel Xeon), summing to 16 min.", "r²SCAN relaxation (18 atoms, 64 k-points, spin-polarised, 9 steps): 3.4 min on 16 vCPUs (Intel Xeon).", "r²SCAN single point with band energies, 3 runs (36 atoms, spin-polarised): from 1.8 min (24 k-points, bands at 12 k-points) to 21 min (64 k-points, bands at 139 k-points) on 16 vCPUs (Intel Xeon), summing to 28 min.", "r²SCAN+SOC single point with band energies (36 atoms, 24 k-points, bands at 12 k-points): 20 min on 16 vCPUs (Intel Xeon).", "Together these used 18 vCPU-hours."]}}